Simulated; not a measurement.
{"formula": "C15H14N2O5W", "space_group": "P2_1", "property": "electric field gradients and quadrupole couplings", "method": {"name": "r²SCAN+rVV10", "program": "dft", "known_error": "In our tests on 74 crystals, 83 quadrupole couplings of various elements lay typically 10% from the measured ones, and within 25% four times in five, though small ones can be far off."}, "notes": ["The gradients are for atoms at rest. Vzz is the tensor's principal value of largest size. A coupling is the size of eQVzz/h, for the isotope's tabulated quadrupole moment Q (Stone, IAEA, INDC(NDS)-0833, 2021). A site's number counts its element's sites in the structure's order.", "Spin–orbit coupling is left out, which can move the gradients at and beside W. In our tests it moved some heavy elements' by next to nothing, and Bi's in Bi₂Se₃ by over half.", "We haven't compared a gradient at W with measurement, so the known error doesn't cover it.", "Our tests had no ²H, and no ¹⁴N in a molecule. Where water or a CH₃, NH₃ or NH₄ group turns, a measured coupling is an average, and can be far smaller.", "The remaining notes are on the crystal's structure and ground state.", "In a crystal of molecules, the gap in r²SCAN+rVV10 was typically 35 to 45% narrower than by G₀W₀ in our tests."], "caution": "Some of these results are doubtful; see the notes after them.", "values": {"sites": {"N1": {"Vzz_1e21_V_per_m2": -11.0, "asymmetry": 0.04, "Vzz_axis": "at 71° to its shortest bond (to C)", "isotope": "14N", "quadrupole_coupling_size_MHz": 5.46, "highest_NQR_line_MHz": 4.15}, "N2": {"Vzz_1e21_V_per_m2": -5.6, "asymmetry": 0.15, "Vzz_axis": "at 59° to its shortest bond (to C)", "isotope": "14N", "quadrupole_coupling_size_MHz": 2.77, "highest_NQR_line_MHz": 2.18}, "H1": {"Vzz_1e21_V_per_m2": 2.85, "asymmetry": 0.02, "isotope": "2H", "quadrupole_coupling_size_MHz": 0.197, "highest_NQR_line_MHz": 0.149}, "H2": {"Vzz_1e21_V_per_m2": 2.8, "asymmetry": 0.02, "isotope": "2H", "quadrupole_coupling_size_MHz": 0.194, "highest_NQR_line_MHz": 0.146}, "H3": {"Vzz_1e21_V_per_m2": 2.83, "asymmetry": 0.01, "isotope": "2H", "quadrupole_coupling_size_MHz": 0.195, "highest_NQR_line_MHz": 0.147}, "H4": {"Vzz_1e21_V_per_m2": 2.47, "asymmetry": 0.05, "isotope": "2H", "quadrupole_coupling_size_MHz": 0.171, "highest_NQR_line_MHz": 0.13}, "H5": {"Vzz_1e21_V_per_m2": 2.92, "asymmetry": 0.05, "isotope": "2H", "quadrupole_coupling_size_MHz": 0.202, "highest_NQR_line_MHz": 0.154}, "H6": {"Vzz_1e21_V_per_m2": 2.76, "asymmetry": 0.03, "isotope": "2H", "quadrupole_coupling_size_MHz": 0.191, "highest_NQR_line_MHz": 0.144}, "H7": {"Vzz_1e21_V_per_m2": 2.75, "asymmetry": 0.09, "isotope": "2H", "quadrupole_coupling_size_MHz": 0.19, "highest_NQR_line_MHz": 0.147}, "H8": {"Vzz_1e21_V_per_m2": 2.8, "asymmetry": 0.01, "isotope": "2H", "quadrupole_coupling_size_MHz": 0.194, "highest_NQR_line_MHz": 0.146}, "H9": {"Vzz_1e21_V_per_m2": 2.55, "asymmetry": 0.05, "isotope": "2H", "quadrupole_coupling_size_MHz": 0.176, "highest_NQR_line_MHz": 0.134}, "H10": {"Vzz_1e21_V_per_m2": 2.76, "asymmetry": 0.03, "isotope": "2H", "quadrupole_coupling_size_MHz": 0.191, "highest_NQR_line_MHz": 0.144}, "H11": {"Vzz_1e21_V_per_m2": 2.75, "asymmetry": 0.06, "isotope": "2H", "quadrupole_coupling_size_MHz": 0.19, "highest_NQR_line_MHz": 0.146}, "H12": {"Vzz_1e21_V_per_m2": 2.85, "asymmetry": 0.08, "isotope": "2H", "quadrupole_coupling_size_MHz": 0.197, "highest_NQR_line_MHz": 0.152}, "H13": {"Vzz_1e21_V_per_m2": 2.6, "asymmetry": 0.06, "isotope": "2H", "quadrupole_coupling_size_MHz": 0.179, "highest_NQR_line_MHz": 0.137}, "H14": {"Vzz_1e21_V_per_m2": 2.77, "asymmetry": 0.06, "isotope": "2H", "quadrupole_coupling_size_MHz": 0.191, "highest_NQR_line_MHz": 0.146}, "W": {"Vzz_1e21_V_per_m2": 18.8, "asymmetry": 0.1}, "C1": {"Vzz_1e21_V_per_m2": 1.67, "asymmetry": 0.51}, "C2": {"Vzz_1e21_V_per_m2": -1.03, "asymmetry": 0.89}, "C3": {"Vzz_1e21_V_per_m2": 3.78, "asymmetry": 0.04}, "C4": {"Vzz_1e21_V_per_m2": 3.16, "asymmetry": 0.15}, "C5": {"Vzz_1e21_V_per_m2": 0.9, "asymmetry": 0.73}, "C6": {"Vzz_1e21_V_per_m2": 3.11, "asymmetry": 0.07}, "C7": {"Vzz_1e21_V_per_m2": -2.65, "asymmetry": 0.94}, "C8": {"Vzz_1e21_V_per_m2": -6.9, "asymmetry": 0.04}, "C9": {"Vzz_1e21_V_per_m2": 2.14, "asymmetry": 0.2}, "C10": {"Vzz_1e21_V_per_m2": -2.62, "asymmetry": 0.96}, "C11": {"Vzz_1e21_V_per_m2": -6.63, "asymmetry": 0.11}, "C12": {"Vzz_1e21_V_per_m2": -6.68, "asymmetry": 0.09}, "C13": {"Vzz_1e21_V_per_m2": 2.1, "asymmetry": 0.14}, "C14": {"Vzz_1e21_V_per_m2": -6.17, "asymmetry": 0.01}, "C15": {"Vzz_1e21_V_per_m2": -6.81, "asymmetry": 0.06}, "O1": {"Vzz_1e21_V_per_m2": -2.19, "asymmetry": 0.03, "isotope": "17O", "quadrupole_coupling_size_MHz": 1.36, "highest_NQR_line_MHz": 0.407}, "O2": {"Vzz_1e21_V_per_m2": -1.35, "asymmetry": 0.78, "isotope": "17O", "quadrupole_coupling_size_MHz": 0.835, "highest_NQR_line_MHz": 0.229}, "O3": {"Vzz_1e21_V_per_m2": 0.54, "asymmetry": 0.45, "isotope": "17O", "quadrupole_coupling_size_MHz": 0.331, "highest_NQR_line_MHz": 0.096}, "O4": {"Vzz_1e21_V_per_m2": -1.84, "asymmetry": 0.27, "isotope": "17O", "quadrupole_coupling_size_MHz": 1.14, "highest_NQR_line_MHz": 0.336}, "O5": {"Vzz_1e21_V_per_m2": -1.45, "asymmetry": 0.47, "isotope": "17O", "quadrupole_coupling_size_MHz": 0.898, "highest_NQR_line_MHz": 0.259}}}, "structure": {"cell": {"a": 6.516, "b": 10.519, "c": 11.489, "beta": 95.27}, "sites": [["N", "2a", 0.2021, -0.0035, 0.3004], ["N", "2a", 0.2964, 0.8386, 0.6887], ["H", "2a", 0.0234, 0.077, 0.4811], ["H", "2a", -0.0026, 0.7454, 0.2365], ["H", "2a", 0.0156, 0.8074, 0.0966], ["H", "2a", 0.0518, 0.098, 0.1576], ["H", "2a", 0.1563, 0.7476, 0.4132], ["H", "2a", 0.2011, 0.4164, 0.7075], ["H", "2a", 0.2081, 0.7539, 0.8387], ["H", "2a", 0.2403, 0.4571, 0.8572], ["H", "2a", 0.3174, 0.9186, 0.1494], ["H", "2a", 0.3471, 0.8209, 0.2747], ["H", "2a", 0.3386, 0.1653, 0.3667], ["H", "2a", 0.3599, 0.9097, 0.5275], ["H", "2a", 0.4254, 0.1147, 0.2313], ["H", "2a", 0.5075, 0.0339, 0.3629], ["W", "2a", 0.475, 0.9892, 0.797], ["C", "2a", 0.0172, 0.0544, 0.2411], ["C", "2a", 0.028, 0.8321, 0.1887], ["C", "2a", 0.0652, 0.6509, 0.5659], ["C", "2a", 0.0787, 0.6535, 0.6874], ["C", "2a", 0.123, 0.4386, 0.7851], ["C", "2a", 0.166, 0.7442, 0.5076], ["C", "2a", 0.1944, 0.7493, 0.7442], ["C", "2a", 0.2217, 0.0027, 0.8898], ["C", "2a", 0.2419, 0.8874, 0.2268], ["C", "2a", 0.2803, 0.8358, 0.5712], ["C", "2a", 0.2732, 0.479, 0.2939], ["C", "2a", 0.3706, 0.128, 0.6837], ["C", "2a", 0.3765, 0.0822, 0.3158], ["C", "2a", 0.3844, 0.6141, 0.0952], ["C", "2a", 0.3855, 0.3504, 0.0996], ["O", "2a", 0.0798, 0.0101, 0.9415], ["O", "2a", 0.1254, 0.4776, 0.3418], ["O", "2a", 0.304, 0.684, 0.0276], ["O", "2a", 0.2916, 0.276, 0.0443], ["O", "2a", 0.3251, 0.2077, 0.6175]], "relaxed_in": "r²SCAN+rVV10", "starting_structure": "a measured one from the Crystallography Open Database"}, "ground_state": {"method": "r²SCAN+rVV10", "program": "dft", "energy_above_hull_meV_per_atom": 296, "magnetic_order": "none"}, "notes_on_the_results": {"notes": ["By Löwdin's projections, N1's p orbital along the axis of Vzz holds 1.68 electrons, and the two across it 1.13 each on average; N2's p orbital along the axis of Vzz holds 1.50 electrons, and the two across it 1.20 each on average. These counts move charge from anions to cations, so they compare only between sites with like neighbours, and to about 0.03 electron. In our tests such counts followed large changes of a gradient, but not always those of about 10%.", "Where the asymmetry is near 1, Vzz's sign and axis say little."]}, "run_times": {"this_property": ["r²SCAN+rVV10 single point with electric field gradients (74 atoms, 54 k-points): 38 s on 16 vCPUs (Intel Xeon).", "r²SCAN+rVV10 single point (74 atoms, 54 k-points): 33 s on 16 vCPUs (AMD EPYC).", "Together these used 19 vCPU-minutes."]}}